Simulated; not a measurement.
{"formula": "Hf2FeCu", "space_group": "Fm-3m", "property": "orbital make-up of the electronic states", "method": {"name": "r²SCAN, with Löwdin's projections of the states", "program": "our DFT code", "known_error": "In our tests on 61 crystals, our DFT code and VASP agreed within 0.05 eV on a centre and 1 point on a share nine times in ten, but another choice of orbitals often changes a share by 10 to 60% of itself, and typically moves a centre by 0.1 eV, or by 0.3 for an early metal's d and 0.7 for a metal's p."}, "notes": ["Our DFT code projects the states on free atoms' orbitals, made orthogonal by Löwdin's method, and our own script averages over energy, so counts and shares are approximate.", "A shell's centre is the mean energy of the middle 80% of its filled states, over all its element's atoms, and its marks are the means around their 10% and 90% points. Its count includes its share of the bonds, so a formally empty shell has one too.", "Energies are from the Fermi level, and states are counted down to −12 eV, or −17 for Hf 5d. A shell may have gaps between its marks, so its centre is a mean and needn't be a level. Weight in a distant band can pull a mark far out, and the centre too.", "Densities of states are of both spins, and are converged to about 5%, except beside narrow peaks and in dips. Those at the Fermi level are averaged over about 0.1 eV, so beside a steep edge they take in its tail.", "The rest of the states lies in shells that aren't named, such as most elements' outer s, or in no orbital, as between the atoms. Most metals' empty p shells aren't projected on, so their neighbours' counts and shares take in part of that weight.", "These states are calculated without spin–orbit coupling, which would split Hf 5d.", "The remaining notes are on the crystal's structure and ground state.", "r²SCAN puts the magnetic metals Cr, Fe and Co too low in energy beside many of their compounds, so one that has been made can seem unstable, most of all where that element is among its competing phases.", "r²SCAN can give a metal moments that are too large, or that the real one lacks, and can choose the wrong order."], "structure": {"cell": {"a": 6.382}, "sites": [["Hf", "8c", 0.25, 0.25, 0.25], ["Fe", "4a", 0, 0, 0], ["Cu", "4b", 0.5, 0.5, 0.5]], "relaxed_in": "r²SCAN", "starting_structure": "a calculated one from the Alexandria database"}, "values": {"filled_shells": {"Hf 5d": {"electrons_per_atom": 3.2, "centre_eV": -2.28, "lower_mark_eV": -4.5, "upper_mark_eV": -0.4}, "Fe 3d": {"electrons_per_atom": 6.9, "centre_eV": -1.63, "lower_mark_eV": -3.0, "upper_mark_eV": -0.7}, "Cu 3d": {"electrons_per_atom": 9.6, "centre_eV": -3.61, "lower_mark_eV": -4.2, "upper_mark_eV": -2.3}}, "states_at_the_fermi_level_per_eV_per_atom": 0.66, "mean_states_per_eV_per_atom_in_ranges_from_the_fermi_level": {"−1.5 to 0 eV": 1.03, "−0.3 to 0 eV": 0.72, "0 to 0.3 eV": 0.59, "0 to 1.5 eV": 0.63}, "shares_at_the_fermi_level_percent": {"Hf 5d": 50, "Fe 3d": 21, "Cu 3d": 6, "the rest": 23}, "states_at_the_fermi_level_per_eV_per_atom_of_its_element": {"Hf 5d": 0.67, "Fe 3d": 0.55, "Cu 3d": 0.16}}, "ground_state": {"method": "r²SCAN", "program": "our DFT code", "energy_above_hull_meV_per_atom": 80, "magnetic_order": "ferrimagnetic"}, "notes_on_the_results": {"notes": ["Within 1.5 eV of the Fermi level the density of states, per eV and atom and averaged over about 0.1 eV, is highest (1.81) at −1.10 eV. It stays above half of that from −1.28 to −0.73 eV. Within 1.5 eV of the Fermi level it is lowest (0.43) at +1.35 eV."]}, "run_times": {"this_property": ["Our DFT code, r²SCAN single point with density of states (4 atoms, 10×10×10 k-mesh, 18×18×18 k-mesh for the density of states, spin-polarised): 62 s on 4 vCPUs (Intel Xeon)."]}}